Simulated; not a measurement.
{"formula": "Cs3Ac2US6", "space_group": "C2/m", "property": "band gap", "method": {"name": "HSE06, without phonons or spin–orbit coupling", "program": "dft", "known_error": "We have no test on such magnets, and in our tests on four magnetic dioxides of actinides HSE06 missed the measured gap by 0.3 eV on average."}, "notes": ["Whether the gap is direct is judged in the zone of the magnetic cell, which is twice as large as the crystal's primitive cell and folds its bands.", "HSE06 with spin–orbit coupling isn't set up here for magnets.", "Spin–orbit coupling, which is left out, splits a partly filled f shell, and may change this gap markedly.", "The remaining notes are on the crystal's structure and ground state.", "A partly filled 5f shell has several states in r²SCAN, and a calculation can end in one that is up to 0.1 eV per atom above the lowest, with another gap and another ranking of the magnetic orders.", "The ground state's moments on uranium are the spins alone, without the orbital moments that spin–orbit coupling brings. The real moments on uranium, and their order, may be quite different, or they may vanish.", "r²SCAN puts the filled 5f levels of uranium too high and the empty ones too low, so the real gap may be much wider than r²SCAN's.", "The ground state's two gaps alone don't show whether spin–orbit coupling has inverted the bands.", "r²SCAN+rVV10 can choose the wrong magnetic order, or give one to a crystal that really has none."], "values": {"band_gap_eV": 1.21, "gap_type": "direct", "least_direct_gap_eV": 1.21, "band_gap_with_spin_orbit_eV": null}, "structure": {"cell": {"a": 7.564, "b": 13.117, "c": 8.437, "beta": 107.46}, "sites": [["Cs", "2a", 0, 0, 0], ["Cs", "4g", 0, 0.3313, 0], ["Ac", "4h", 0, 0.1664, 0.5], ["U", "2d", 0, 0.5, 0.5], ["S", "4i", 0.2445, 0, 0.6925], ["S", "8j", 0.2236, 0.34, 0.6913]], "relaxed_in": "r²SCAN+rVV10", "starting_structure": "a calculated one from the Alexandria database"}, "ground_state": {"method": "r²SCAN+rVV10", "program": "dft", "energy_above_hull_meV_per_atom": 10, "band_gap_eV": 0.3, "band_gap_with_spin_orbit_eV": 0.17, "magnetic_order": "antiferromagnetic"}, "run_times": {"this_property": ["HSE06 single point with band energies, 2 runs (24 atoms, 6 k-points, bands at 1 k-point, spin-polarised): 6.2 to 13 min each on 32 vCPUs (Intel Xeon).", "PBEsol+U single point, with its SCF unconverged (24 atoms, 4 k-points, spin-polarised): 2.3 min on 4 vCPUs (Intel Xeon).", "PBEsol+U single point, 2 runs (24 atoms, 4 k-points, spin-polarised): 24 s to 12 min each on 4 vCPUs (Intel Xeon).", "PBEsol+U search for the lowest filling of the orbitals (24 atoms, 4 k-points, spin-polarised, light settings): 7.7 min on 4 vCPUs (Intel Xeon).", "Together these used 12 vCPU-hours."]}}